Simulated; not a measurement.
{"formula": "Ba2CaSnTe4", "space_group": "P2/m", "property": "band gap under pressure", "method": {"name": "r²SCAN+rVV10, from cells of slightly less and more volume with the shape and atoms relaxed, at 0 K", "program": "dft", "known_error": "In our tests of r²SCAN on nine mostly stiff crystals without moments, the gap's dE/d ln V was on average 1.0 eV from the measured one and its dE/dP 7 meV per GPa, though a soft crystal's error per GPa can be many times that."}, "notes": ["The slopes leave out spin–orbit coupling, which can change them.", "The remaining notes are on the crystal's structure and ground state.", "The gap in r²SCAN+rVV10 is typically 20 to 30% too narrow, by our tests."], "caution": "Some of these results are doubtful; see the notes after them.", "structure": {"cell": {"a": 8.196, "b": 4.719, "c": 8.21, "beta": 109.31}, "sites": [["Ba", "1a", 0, 0, 0], ["Ba", "1f", 0, 0.5, 0.5], ["Ca", "1e", 0.5, 0.5, 0], ["Sn", "1g", 0.5, 0, 0.5], ["Te", "2m", 0.2755, 0, 0.7593], ["Te", "2n", 0.2747, 0.5, 0.2568]], "relaxed_in": "r²SCAN+rVV10", "starting_structure": "a calculated one from the Alexandria database"}, "values": {"gap_slope_with_pressure_meV_per_GPa": -109, "gap_slope_with_log_volume_eV": 4.08, "least_direct_gap_slope_with_log_volume_eV": null, "hydrostatic_bulk_modulus_GPa": 37.3}, "ground_state": {"method": "r²SCAN+rVV10", "program": "dft", "energy_above_hull_meV_per_atom": 48, "band_gap_eV": 1.69, "band_gap_with_spin_orbit_eV": 1.63, "magnetic_order": "none"}, "notes_on_the_results": {"notes": ["With 2% less and more volume (steps of 0.02 in ln V), and the shape and atoms relaxed, the pressure changes by +0.78 and −0.71 GPa, which is a bulk modulus of 37.3 GPa. Each 1% of volume changes a by 0.31%, b by 0.37% and c by 0.33%, and the angles too.", "The r²SCAN+rVV10 gap changes by −83 meV when squeezed and by +80 meV when stretched, so dE/d ln V is 4.08 eV and dE/dP is −109.3 meV per GPa.", "The least direct gap changes by −44 meV when squeezed and by +13 meV when stretched. Those make no single slope. The squeezed side alone gives a dE/d ln V of 2.20 eV and the stretched side 0.67, and neither counts as a result."]}, "run_times": {"this_property": ["r²SCAN+rVV10 relaxation in a fixed cell, 7 runs (8 atoms, 120 k-points): from 8 s (1 step) to 13 s (3 steps) on 16 vCPUs (AMD EPYC), summing to 75 s.", "r²SCAN+rVV10 single point with band energies, 3 runs (8 atoms, 32 k-points, bands at 57 k-points): 8 to 10 s each on 16 vCPUs (AMD EPYC), summing to 26 s.", "Together these used 27 vCPU-minutes."]}}